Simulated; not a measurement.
{"material": "amorphous SiO₂/largely crystalline HfO₂ with an oxide layer of 75% Tl and 25% Al", "family": "dipole layers between amorphous silica and largely crystalline hafnia", "design": {"dopant": "Al", "codopant": "Tl", "share": 75}, "added_cations_1e14_per_cm2": {"Al": 1.81, "Tl": 5.44}, "method": "Learned potentials made this structure. NEP89 quenched the two films, and PET-MAD relaxed them, and then, with every mass set to 25 u, melted the middle of the stack at 5000 K, held it at 3200 K for 4.5 ps, cooled it to 1400 K in 9 ps and then to 100 K, and relaxed it. r²SCAN at 500 eV (PAW, Γ point, dipole correction) then relaxed it for up to 12 steps, towards 0.12 eV/Å. Atoms tagged 0 stayed where the potentials put them, and those tagged 2 moved as one body. The undoped stacks' and crystalline oxides' values were calculated beforehand in the DFT code, with the same PAW files. A threshold shift is the vacuum step of a blank, which is the same stack with a layer of HfO₂, less this stack's.", "check_against_measurements": "This method missed its check: for six elements, differences between mean shifts were 0.32 V off, where 0.25 was allowed and predicting no change gives 0.44. That supports a large change's direction, and not its size. The other quantities are unchecked. Measured with Al alone, in other stacks: +40 mV for each 10¹⁴/cm² (Suarez-Segovia et al., IEEE Electron Device Letters), and +0.12 V for 0.56 nm of its oxide (Zheng et al., IEEE Transactions on Electron Devices, 2022). No measured shift was compared for Tl.", "limits": "There is no silicon channel, gate metal or fixed charge, and the layer was put at the interface by hand. The potentials have no explicit long-range electrostatics. PET-MAD's energies favour large dipoles more than r²SCAN's do, so it probably exaggerates differences between layers. The slab's free faces can set its gap. The melt's height is fixed by an assumed volume for each oxide, which the added thickness mostly repeats.", "note": "This is one small glass. Its step scatters from glass to glass by 0.6 to 1.2 V, depending on the layer, so only the mean of many is a prediction. A state's shares are as the DFT code divides it among the atoms, and another division would give other shares.", "zero_of_the_shifts": "The blank only adds HfO₂ to HfO₂, which should shift nothing, yet its vacuum step lies 0.26 ± 0.05 V from that of the stack with no layer, for an unknown cause. So the zero of these shifts is unsure by about that much, and those from the blank were mostly more negative than the measured ones.", "threshold_shift_of_all_cells_V": {"mean": -1.077, "standard_error": 0.091, "cells": 123, "mean_from_the_stack_with_no_layer": -0.815}, "r2SCAN": {"vacuum_step_hafnia_less_silica_eV": 1.633, "slab_gap_eV": 2.805, "highest_filled_state_shares": {"O": 0.95, "Si": 0.0, "Hf": 0.05, "Tl": 0.0, "Al": 0.0}, "lowest_empty_state_shares": {"O": 0.68, "Si": 0.27, "Hf": 0.0, "Tl": 0.04, "Al": 0.0}, "threshold_shift_V": -3.323, "largest_force_left_eV_per_angstrom": 0.094, "dopants": {"Al": {"effective_coordination_number": 4.6, "oxygen_bond_angstrom": 1.841, "share_of_its_oxygens_on_Si": 0.2, "share_of_its_oxygens_on_Hf": 0.8}, "Tl": {"effective_coordination_number": 4.67, "oxygen_bond_angstrom": 2.706, "share_of_its_oxygens_on_Si": 0.43, "share_of_its_oxygens_on_Hf": 0.61}}, "Si_O_Si_bridges": 46, "oxygens_on_one_Si": 4, "O_O_bonds": 0}, "structure_from_the_learned_potentials": {"cell_angstrom": [10.5, 10.5, 29.0], "elements": "O O O O O O O O O Si O O Si Si O Si Si Si O O O O O O O Si O O O O O Si O O O O O O O O O O Si Si Si O Si O O O Si O O O Si Si O O Si Si Si O Si O Si Si O O Si O Si Si O Hf O O O O O O O Hf Hf O O O Hf Hf O Hf O O O Hf Hf O Hf O O O Hf O O O O O O Hf O O O O Hf O O Hf O Hf Hf O O O O Hf O Hf O O O O O Hf O Hf Hf O Hf Hf O Hf O Hf O O O Tl O Tl Tl O Al Tl Tl O Al O Tl O", "tags": "10010001001010111010110111011000110111100011001000000010111011111011000022212112122111212112221111111212121121222111112212211211122222122122212211111111111111", "positions_angstrom": [[2.411, 2.772, 10.187], [7.977, 2.748, 6.914], [0.426, 9.484, 7.496], [2.587, 9.958, 12.4], [2.584, 2.646, 5.786], [4.185, 0.449, 6.248], [9.515, 9.741, 5.31], [1.565, 5.777, 9.878], [2.039, 4.202, 7.813], [7.746, 1.691, 8.11], [1.42, 0.535, 14.542], [6.371, 1.012, 7.653], [3.216, 1.961, 9.047], [0.568, 9.525, 5.87], [6.068, 3.985, 13.318], [5.089, 4.334, 9.211], [1.449, 5.925, 11.478], [9.56, 9.828, 8.284], [6.196, 10.139, 10.399], [1.297, 8.131, 5.372], [8.496, 6.162, 10.177], [3.982, 0.723, 9.738], [8.597, 4.931, 5.672], [8.744, 8.164, 11.878], [7.467, 1.996, 9.69], [2.355, 2.989, 11.801], [0.085, 3.268, 6.284], [7.9, 5.792, 12.67], [5.122, 4.188, 10.843], [8.351, 9.051, 7.529], [9.152, 0.88, 8.114], [5.559, 10.349, 6.906], [3.8, 2.737, 12.514], [10.425, 6.09, 11.968], [2.138, 6.81, 7.548], [0.049, 10.01, 12.412], [9.733, 9.47, 9.856], [6.139, 1.86, 11.88], [1.976, 4.532, 12.115], [9.245, 4.48, 8.256], [2.243, 1.184, 7.939], [7.773, 6.522, 7.624], [8.923, 6.553, 11.695], [3.233, 8.542, 11.949], [9.147, 3.828, 6.748], [1.614, 5.299, 5.49], [5.301, 3.22, 12.143], [8.038, 7.598, 5.287], [1.598, 0.23, 5.537], [6.657, 4.666, 8.883], [1.607, 3.85, 6.294], [4.051, 5.562, 8.806], [10.165, 6.702, 6.652], [6.602, 9.758, 5.766], [7.016, 0.969, 10.874], [1.216, 6.734, 6.213], [1.335, 1.856, 12.325], [6.011, 6.35, 14.382], [4.788, 9.843, 9.632], [2.69, 1.112, 6.369], [7.007, 5.188, 13.926], [2.204, 7.298, 11.873], [9.342, 9.617, 11.428], [3.906, 8.738, 10.443], [1.326, 0.35, 12.956], [8.066, 5.465, 8.804], [4.441, 2.978, 8.565], [8.28, 0.323, 11.634], [8.619, 6.443, 6.251], [5.19, 9.317, 8.137], [2.451, 5.576, 8.561], [8.099, 9.102, 5.917], [5.528, 3.928, 21.896], [4.058, 7.428, 23.283], [2.763, 2.181, 23.658], [4.203, 4.897, 16.892], [5.205, 9.178, 23.709], [6.416, 2.282, 20.154], [1.151, 3.94, 15.284], [8.058, 3.93, 21.706], [6.874, 5.628, 19.959], [6.645, 5.678, 22.187], [1.394, 2.181, 22.183], [1.638, 2.103, 20.108], [1.496, 4.144, 17.904], [3.455, 2.383, 15.744], [1.395, 9.18, 22.181], [2.318, 5.364, 16.255], [10.456, 2.178, 23.71], [2.768, 0.416, 19.365], [4.749, 10.496, 19.262], [2.764, 9.183, 23.656], [2.762, 5.684, 23.657], [4.058, 0.428, 23.286], [7.667, 3.657, 19.35], [4.951, 7.592, 18.794], [2.6, 3.901, 19.573], [9.956, 2.235, 16.166], [0.104, 5.979, 16.414], [9.232, 4.462, 18.15], [5.038, 9.211, 17.519], [2.808, 7.43, 21.699], [3.975, 5.427, 19.436], [5.203, 5.677, 23.708], [4.945, 8.701, 15.616], [8.012, 5.681, 23.662], [5.707, 0.99, 17.135], [9.69, 4.185, 16.125], [0.278, 3.931, 21.897], [6.795, 6.598, 17.533], [0.279, 7.43, 21.896], [10.456, 9.18, 23.709], [9.309, 7.43, 23.289], [9.38, 7.385, 18.857], [3.078, 9.155, 17.97], [4.785, 2.794, 17.164], [1.705, 0.879, 17.64], [0.16, 5.943, 18.474], [4.057, 3.927, 23.287], [8.058, 0.43, 21.704], [7.097, 9.345, 17.814], [8.014, 2.182, 23.663], [8.06, 7.429, 21.704], [1.48, 1.958, 16.013], [1.433, 5.738, 20.074], [6.646, 2.18, 22.188], [1.993, 6.795, 17.816], [6.977, 9.236, 20.182], [8.189, 1.797, 18.52], [2.808, 0.43, 21.7], [5.53, 0.43, 21.896], [9.311, 0.428, 23.287], [0.279, 0.43, 21.892], [1.393, 5.681, 22.183], [3.01, 7.446, 19.452], [5.205, 2.179, 23.713], [6.646, 9.179, 22.186], [6.73, 0.507, 19.218], [5.532, 7.429, 21.895], [9.308, 3.929, 23.29], [8.014, 9.182, 23.661], [7.446, 7.498, 19.251], [2.806, 3.93, 21.702], [10.455, 5.68, 23.711], [6.266, 3.982, 17.99], [8.035, 0.698, 15.94], [8.069, 4.616, 14.996], [1.232, 8.832, 16.384], [9.987, 0.081, 19.213], [3.78, 2.463, 18.768], [4.562, 7.36, 14.556], [4.73, 0.487, 14.372], [8.04, 7.707, 15.871], [3.032, 6.633, 14.939], [5.386, 5.643, 18.24], [1.848, 9.166, 20.081], [5.862, 7.025, 11.127], [4.43, 8.142, 12.935]]}, "structure_after_r2SCAN": {"cell_angstrom": [10.5, 10.5, 29.0], "elements": "O O O O O O O O O Si O O Si Si O Si Si Si O O O O O O O Si O O O O O Si O O O O O O O O O O Si Si Si O Si O O O Si O O O Si Si O O Si Si Si O Si O Si Si O O Si O Si Si O Hf O O O O O O O Hf Hf O O O Hf Hf O Hf O O O Hf Hf O Hf O O O Hf O O O O O O Hf O O O O Hf O O Hf O Hf Hf O O O O Hf O Hf O O O O O Hf O Hf Hf O Hf Hf O Hf O Hf O O O Tl O Tl Tl O Al Tl Tl O Al O Tl O", "tags": "10010001001010111010110111011000110111100011001000000010111011111011000022212112122111212112221111111212121121222111112212211211122222122122212211111111111111", "positions_angstrom": [[2.427, 2.741, 10.197], [7.977, 2.748, 6.914], [0.426, 9.484, 7.496], [2.6, 9.931, 12.386], [2.584, 2.646, 5.786], [4.185, 0.449, 6.248], [9.515, 9.741, 5.31], [1.56, 5.749, 9.87], [2.039, 4.202, 7.813], [7.746, 1.691, 8.11], [1.409, 0.466, 14.552], [6.371, 1.012, 7.653], [3.234, 1.949, 9.056], [0.568, 9.525, 5.87], [6.095, 3.947, 13.287], [5.086, 4.33, 9.217], [1.465, 5.905, 11.479], [9.56, 9.828, 8.284], [6.248, 10.131, 10.359], [1.297, 8.131, 5.372], [8.524, 6.152, 10.166], [4.01, 0.707, 9.714], [8.597, 4.931, 5.672], [8.73, 8.15, 11.858], [7.479, 2.0, 9.681], [2.355, 2.951, 11.821], [0.085, 3.268, 6.284], [7.933, 5.748, 12.66], [5.109, 4.152, 10.835], [8.351, 9.051, 7.529], [9.152, 0.88, 8.114], [5.559, 10.349, 6.906], [3.802, 2.714, 12.52], [10.446, 6.109, 11.952], [2.138, 6.81, 7.548], [0.077, 9.962, 12.387], [9.732, 9.453, 9.843], [6.129, 1.829, 11.846], [1.965, 4.498, 12.098], [9.245, 4.48, 8.256], [2.243, 1.184, 7.939], [7.773, 6.522, 7.624], [8.936, 6.54, 11.698], [3.258, 8.523, 11.97], [9.147, 3.828, 6.748], [1.614, 5.299, 5.49], [5.301, 3.183, 12.143], [8.038, 7.598, 5.287], [1.598, 0.23, 5.537], [6.657, 4.666, 8.883], [1.607, 3.85, 6.294], [4.051, 5.562, 8.806], [10.165, 6.702, 6.652], [6.602, 9.758, 5.766], [7.043, 0.96, 10.869], [1.216, 6.734, 6.213], [1.341, 1.81, 12.326], [6.012, 6.302, 14.328], [4.82, 9.829, 9.647], [2.69, 1.112, 6.369], [7.03, 5.14, 13.922], [2.251, 7.264, 11.83], [9.354, 9.598, 11.428], [3.962, 8.73, 10.472], [1.341, 0.305, 12.972], [8.066, 5.465, 8.804], [4.438, 2.978, 8.546], [8.315, 0.326, 11.619], [8.619, 6.443, 6.251], [5.19, 9.317, 8.137], [2.451, 5.576, 8.561], [8.099, 9.102, 5.917], [5.46, 3.794, 21.909], [3.99, 7.294, 23.296], [2.694, 2.047, 23.671], [4.158, 4.804, 16.922], [5.137, 9.044, 23.722], [6.373, 2.168, 20.161], [1.133, 3.861, 15.282], [7.989, 3.795, 21.719], [6.809, 5.494, 19.954], [6.576, 5.544, 22.2], [1.326, 2.047, 22.196], [1.556, 1.967, 20.106], [1.448, 4.018, 17.882], [3.44, 2.303, 15.749], [1.327, 9.046, 22.194], [2.292, 5.288, 16.262], [10.388, 2.044, 23.723], [2.721, 0.287, 19.392], [4.702, 10.381, 19.264], [2.695, 9.049, 23.669], [2.693, 5.55, 23.67], [3.99, 0.294, 23.299], [7.624, 3.532, 19.365], [4.885, 7.446, 18.838], [2.52, 3.77, 19.595], [9.952, 2.136, 16.163], [0.06, 5.885, 16.42], [9.19, 4.34, 18.15], [4.988, 9.056, 17.574], [2.74, 7.296, 21.712], [3.912, 5.284, 19.465], [5.135, 5.543, 23.722], [4.919, 8.613, 15.641], [7.944, 5.547, 23.676], [5.646, 0.886, 17.131], [9.686, 4.081, 16.128], [0.21, 3.796, 21.91], [6.726, 6.503, 17.549], [0.211, 7.296, 21.909], [10.388, 9.046, 23.722], [9.241, 7.295, 23.302], [9.32, 7.268, 18.86], [3.034, 9.041, 17.987], [4.739, 2.694, 17.211], [1.679, 0.767, 17.65], [0.099, 5.829, 18.472], [3.989, 3.793, 23.3], [7.99, 0.296, 21.717], [7.051, 9.225, 17.836], [7.946, 2.047, 23.677], [7.991, 7.294, 21.718], [1.474, 1.877, 16.05], [1.361, 5.604, 20.073], [6.577, 2.046, 22.202], [1.943, 6.681, 17.828], [6.896, 9.097, 20.194], [8.123, 1.676, 18.498], [2.74, 0.296, 21.713], [5.462, 0.296, 21.91], [9.242, 0.294, 23.3], [0.211, 0.296, 21.906], [1.325, 5.547, 22.196], [2.948, 7.296, 19.497], [5.136, 2.045, 23.726], [6.578, 9.045, 22.199], [6.675, 0.388, 19.27], [5.464, 7.295, 21.909], [9.24, 3.795, 23.303], [7.946, 9.048, 23.675], [7.395, 7.375, 19.288], [2.737, 3.796, 21.715], [10.387, 5.546, 23.724], [6.223, 3.87, 18.006], [8.076, 0.572, 16.094], [8.069, 4.535, 14.978], [1.071, 8.823, 16.557], [9.935, -0.014, 19.342], [3.733, 2.349, 18.804], [4.547, 7.278, 14.589], [4.868, 0.424, 14.53], [8.013, 7.64, 15.944], [3.031, 6.513, 14.904], [5.339, 5.523, 18.287], [1.777, 9.03, 20.083], [5.871, 6.975, 11.288], [4.427, 8.098, 12.972]]}, "run_times": ["melt and quench of 2 cells with the learned potential PET-MAD, 64 runs (158 atoms): 2,006 to 5,754 s each on 4 vCPUs (AMD EPYC, Intel Xeon).", "r²SCAN relaxation, 123 runs (158 atoms): 98 to 1,261 s each on 16 vCPUs (AMD EPYC, Intel Xeon).", "HSE06 single point, 4 runs (158 atoms): 378 to 661 s each on 16 vCPUs (AMD EPYC, Intel Xeon)."]}